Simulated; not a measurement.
{"formula": "K2Mg(CO3)2", "space_group": "R-3m", "property": "the elastic constants, and the bulk, shear and Young's moduli", "method": {"name": "small strains, starting from the crystal as relaxed in vdW-DF2", "program": "VASP 6.6.1", "run_in": "vdW-DF2", "as_run": ["VASP strained the relaxed crystal, in vdW-DF2."], "by_quantity": ["bulk modulus: vdW-DF2, Hill's mean"], "in_general": "The cell is strained slightly along each independent direction, its atoms are relaxed, and the elastic constants are read from the stresses, in the ground state's own method and magnetic order. The moduli are Hill's means for a dense polycrystal at 0 K. They say how a perfect crystal gives at first, and nothing of when it yields or breaks. Our DFT code, VASP or ABINIT gives the forces and stresses, and our own scripts fit the constants to them. Outside our DFT code they also relax the atoms, and they correct VASP's stress for its cutoff."}, "notes": ["VASP strained the relaxed crystal, in vdW-DF2."], "caution": "Some of these results are doubtful; see the notes after them.", "values": {"bulk_modulus_in_GPa": 61, "shear_modulus_in_GPa": 28, "Young's_modulus_in_GPa": 72}, "structure": {"cell": {"a": 5.231, "c": 17.566}, "sites": [["K", "6c", 0, 0, 0.2092], ["Mg", "3a", 0, 0, 0], ["C", "6c", 0, 0, 0.4038], ["O", "18h", 0.1442, 0.8558, 0.5947]], "relaxed_in": "vdW-DF2", "starting_structure": "a calculated one from the Materials Project"}, "notes_on_the_results": {"notes": ["Elastic constants in GPa (atoms relaxed under strains of about 1%, x along a and y in the plane of a and b): C₁₁ = 163, C₁₂ = 53.5, C₁₃ = 30.2, C₃₃ = 63.1, C₄₄ = 12.2, C₁₄ = −0.8.", "A polycrystal, by Hill's mean: bulk modulus 60.9 GPa, shear modulus 27.7 GPa, Young's modulus 72.2 GPa, Poisson's ratio 0.30. The crystal is so anisotropic that the mean is only a rough guide, since Reuss's and Voigt's bounds put the shear modulus between 21.2 and 34.2 GPa."]}, "run_times": {"this_calculation": ["The learned potential PET-OMat, finite-difference Hessian to precondition DFT's relaxation, 5 runs (11 atoms): 13 to 15 s each on 4 vCPUs (AMD EPYC), summing to 72 s.", "VASP, vdW-DF2 relaxation in a fixed cell for the elastic constants, 5 runs (11 atoms, 196 k-points): from 96 s (2 steps) to 4.3 min (4 steps) on 16 vCPUs, summing to 17 min.", "Together these used 4.5 vCPU-hours."]}}